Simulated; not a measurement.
{"formula": "BaRh4Sn6", "space_group": "I-42m", "property": "Bader charges", "method": {"name": "r²SCAN, with Bader's analysis of the density", "program": "our DFT code", "known_error": "In our tests on over 100 crystals, our DFT code's and VASP's mean charges of an element differed by 0.01 e in the median, and by about 0.3 e at most, in perchlorates, where our DFT code's match a calculation with all the electrons."}, "notes": ["Sites are numbered by element in the order of the structure's list, and are given only where an element's atoms differ by 0.05 e or more.", "A Bader charge is not an oxidation state: in a salt it's usually smaller, and in an alloy it also counts how the atoms share the space.", "Our own script averages the atoms' charges, and gives any maximum of the density on a bond between two like atoms of a non-metal or metalloid to those atoms.", "Electrons between the atoms, as in an electride, count as an atom's unless the density has a maximum there.", "The values leave out spin–orbit coupling."], "values": {"mean_charges_e": {"Ba": 1.19, "Rh": -0.82, "Sn": 0.35}, "charges_of_unlike_sites_e": {"Sn1": 0.31, "Sn2": 0.37}, "mean_basin_volumes_Å3": {"Ba": 24.2, "Rh": 20.2, "Sn": 23.0}}, "structure": {"cell": {"a": 7.083, "c": 9.674}, "sites": [["Ba", "2a", 0, 0, 0], ["Rh", "8i", 0.1728, 0.1728, 0.4152], ["Sn", "4c", 0, 0.5, 0], ["Sn", "8i", 0.1762, 0.1762, 0.6962]], "relaxed_in": "r²SCAN", "starting_structure": "a calculated one from the Open Quantum Materials Database"}, "ground_state": {"method": "r²SCAN", "program": "our DFT code", "energy_above_hull_meV_per_atom": 0, "magnetic_order": "none"}, "run_times": {"this_property": ["Our DFT code, r²SCAN single point with Bader charges (11 atoms, 7×7×7 k-mesh): 46 s on 4 vCPUs (AMD EPYC)."]}}